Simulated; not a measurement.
{"formula": "Y2MgSnO6", "space_group": "R3", "property": "Bader charges", "method": {"name": "r²SCAN, with Bader's analysis of the density", "program": "our DFT code", "known_error": "In our tests on over 100 crystals, our DFT code's and VASP's mean charges of an element differed by 0.01 e in the median, and by about 0.3 e at most, in perchlorates, where our DFT code's match a calculation with all the electrons."}, "notes": ["A Bader charge is not an oxidation state: in a salt it's usually smaller, and in an alloy it also counts how the atoms share the space.", "Our own script averages the atoms' charges, and gives any maximum of the density on a bond between two like atoms of a non-metal or metalloid to those atoms.", "The values leave out spin–orbit coupling.", "The remaining notes are on the crystal's structure and ground state.", "The gap in r²SCAN is typically 20 to 30% too narrow, by our tests."], "values": {"mean_charges_e": {"Y": 2.24, "Mg": 1.76, "Sn": 2.51, "O": -1.46}, "mean_basin_volumes_Å3": {"Y": 12.8, "Mg": 4.7, "Sn": 9.9, "O": 14.2}}, "structure": {"cell": {"a": 5.532, "c": 14.169}, "sites": [["Y", "3a", 0, 0, 0], ["Y", "3a", 0, 0, 0.5001], ["Mg", "3a", 0, 0, 0.2222], ["Sn", "3a", 0, 0, 0.7188], ["O", "9b", 0.0628, 0.3497, 0.7886], ["O", "9b", 0.0645, 0.7068, 0.2894]], "relaxed_in": "r²SCAN", "starting_structure": "a calculated one from the Alexandria database"}, "ground_state": {"method": "r²SCAN", "program": "our DFT code", "energy_above_hull_meV_per_atom": 67, "magnetic_order": "none"}, "run_times": {"this_property": ["Our DFT code, r²SCAN single point with Bader charges (10 atoms, 7×7×7 k-mesh): 15 s on 4 vCPUs (AMD EPYC)."]}}